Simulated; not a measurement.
{"formula": "Ca3GeO", "space_group": "Pnma", "property": "lattice thermal conductivity", "of": {"temperature_K": 600}, "method": {"name": "the phonons' Boltzmann equation with three-phonon, four-phonon and isotope scattering, and wave-like tunnelling between branches, on forces from r²SCAN", "program": "The DFT code, phono3py 4.13 and FourPhonon 1.3, with our own scripts for the force constants", "known_error": "In our test of r²SCAN near 300 K on 7 crystals with such strongly damped phonons, it was typically a factor of 1.4 from the measured value, and mostly too low."}, "notes": ["The conductivity is a mean over directions, for the perfect lattice as it is at 0 K, whether or not that survives to this temperature.", "The force constants were fitted to the forces in 70 randomly displaced supercells, with Born charges found by perturbation theory with r²SCAN.", "The strongest bonds set the cubic forces' share, which says little of a loosely held atom.", "The carriers' medians are weighted by the heat that each mode carries, and that of the free path needn't be the product of the other two. These medians follow whichever modes still carry the heat, so more scattering can raise them.", "Branches are counted from the lowest at each wavevector.", "The phonons' mesh has 405 wavevectors, and a listed mode's share of the heat is that of all its equivalent wavevectors together. The modes nearest Γ also stand for the longer waves that the mesh misses, so their shares, and those of the lowest frequencies, depend on the mesh. The four-phonon rates are sampled at random, so the lifetime and share of a mode that is scattered mostly that way can be far off.", "Tunnelling between branches is in the conductivity, and is left out of the shares of the heat and of the medians.", "An element's sites are numbered in the order in which the structure lists them.", "Wavevectors q are in the reciprocal axes of the conventional cell."], "caution": "Some of these results are doubtful; see the notes after them.", "values": {"conductivity_W_per_m_K": 1.5, "conductivity_by_axis_W_per_m_K": {"a": 1.6, "b": 1.5, "c": 1.6}, "isotopically_pure_conductivity_W_per_m_K": 1.6, "conductivity_in_100_nm_grains_W_per_m_K": 1.5, "conductivity_by_axis_within_one_100_nm_grain_W_per_m_K": {"a": 1.5, "b": 1.4, "c": 1.5}, "frequency_below_which_heat_is_carried_in_100_nm_grains_cm-1": {"50%": 115, "90%": 308}, "percent_of_heat_by_the_lowest_three_branches_in_100_nm_grains": 24, "lattice_thermal_diffusivity_mm2_per_s": 0.8, "isochoric_heat_capacity_MJ_per_m3_K": 1.94, "heat_carriers": {"median_free_path_nm": 1.5, "median_speed_km_per_s": 2.1, "median_lifetime_ps": 0.71, "percent_of_heat_capacity_that_carries_half_the_heat": 11}, "frequency_below_which_heat_is_carried_cm-1": {"50%": 103, "90%": 305}, "percent_of_heat_by_frequency_cm-1": {"0 to 50": 18, "50 to 100": 31, "100 to 150": 9, "150 to 200": 13, "200 to 250": 13, "250 to 300": 4, "300 to 350": 5, "350 to 400": 5, "over 400": 1}, "percent_of_heat_by_branch": {"1": 6, "2": 15, "3": 6, "4": 6, "5": 4, "6": 6, "7 to 60": 59}, "modes_that_carry_the_most_heat": [{"branch": 2, "at": "q = (0, 1/5, 0)", "equivalent_wavevectors": 2, "frequency_cm-1": 27, "speed_km_per_s": 3.7, "lifetime_ps": 14, "percent_of_heat": 2.0}, {"branch": 2, "at": "q = (0, 0, 1/9)", "equivalent_wavevectors": 2, "frequency_cm-1": 22, "speed_km_per_s": 3.8, "lifetime_ps": 16, "percent_of_heat": 1.8}, {"branch": 2, "at": "q = (1/9, 0, 1/9)", "equivalent_wavevectors": 4, "frequency_cm-1": 30, "speed_km_per_s": 3.6, "lifetime_ps": 7.2, "percent_of_heat": 1.3}, {"branch": 6, "at": "q = (0, 1/5, 1/9)", "equivalent_wavevectors": 4, "frequency_cm-1": 54, "speed_km_per_s": 5.1, "lifetime_ps": 2.5, "percent_of_heat": 1.0}, {"branch": 2, "at": "q = (1/9, 1/5, 1/9)", "equivalent_wavevectors": 8, "frequency_cm-1": 39, "speed_km_per_s": 3.6, "lifetime_ps": 2.8, "percent_of_heat": 1.0}, {"branch": 2, "at": "q = (1/9, 0, 0)", "equivalent_wavevectors": 2, "frequency_cm-1": 21, "speed_km_per_s": 3.7, "lifetime_ps": 8.4, "percent_of_heat": 0.9}, {"branch": 4, "at": "q = (1/9, 0, 0)", "equivalent_wavevectors": 2, "frequency_cm-1": 34, "speed_km_per_s": 5.8, "lifetime_ps": 3.0, "percent_of_heat": 0.8}, {"branch": 6, "at": "q = (0, 1/5, 0)", "equivalent_wavevectors": 2, "frequency_cm-1": 45, "speed_km_per_s": 5.5, "lifetime_ps": 2.3, "percent_of_heat": 0.7}], "heat_capacity_weighted_anharmonic_linewidth_percent_of_frequency": 5.7, "cubic_forces_at_classical_thermal_displacements_percent_of_harmonic": 21, "four_phonon_percent_of_heat_carrying_phonons_scattering": 23, "tunnelling_percent_of_conductivity": 31}, "structure": {"cell": {"a": 6.649, "b": 9.413, "c": 6.669}, "sites": [["Ca", "4c", 0.002, 0.25, 0.0383], ["Ca", "8d", 0.2351, 0.0195, 0.7351], ["Ge", "4c", 0.4933, 0.25, 0.9989], ["O", "4a", 0, 0, 0]], "relaxed_in": "r²SCAN", "starting_structure": "a calculated one from the Alexandria database"}, "ground_state": {"method": "r²SCAN", "program": "dft", "energy_above_hull_meV_per_atom": 0, "magnetic_order": "none"}, "notes_on_the_results": {"notes": ["The conductivity would be 26% higher without four-phonon scattering, and 2% lower in the relaxation-time approximation.", "Our own correction for the longest sound waves, which phono3py's mesh samples poorly, gives 4% of the conductivity.", "The grains' walls are taken to scatter every phonon. The conductivity in grains includes 0.47 W/(m K) of tunnelling, which was calculated again with the walls' scattering added to the modes' widths. The values by axis within one grain include tunnelling.", "Tunnelling isn't calculated again for the mean values without four-phonon scattering and with one isotope of each element, but is held at 0.47 W/(m K).", "By the fitted force constants, the lowest optical mode at Γ is 25 cm⁻¹, with 99% of its kinetic energy on Ca (50% on Ca1 and 48% on Ca2); and the lowest mode of the waves that double the cell, at q = (0, 1/2, 0), is 31 cm⁻¹, with 88% of its kinetic energy on Ca (88% on Ca2) and 11% on Ge. Under 40 cm⁻¹ the fit can be off by tens of cm⁻¹, and can hide a weak instability. A mode can be low because its atoms are heavy, so these shares needn't show which atom is held most loosely.", "At 600 K its phonons are strongly damped. Heat then also shifts their frequencies, which is left out, and can change the value by a third or more.", "A separate calculation of its harmonic spectrum, by frozen waves, found no imaginary mode at its own wavevectors.", "The remaining notes are on the crystal's structure and ground state.", "In r²SCAN, a gap as narrow as this crystal's is often half the real one, or less."]}, "run_times": {"this_property": ["Drawing of randomly displaced supercells: 2 s on 4 vCPUs (AMD EPYC).", "r²SCAN single point, 74 runs: from 25 s (60 atoms, 18 k-points) to 2.1 min (100 atoms, 24 k-points) on 16 vCPUs (AMD EPYC), summing to 83 min.", "r²SCAN DFPT permittivity and Born charges with their ground state (20 atoms, 96 k-points, 567-point k-mesh for the density and further k-points of its own for the field's response): 11 min on 16 vCPUs (AMD EPYC).", "phono3py and FourPhonon, phonon Boltzmann transport with three-phonon scattering and randomly sampled four-phonon processes, after a fit of force constants to given forces (20 atoms, 405 three-phonon q-points): 4.4 min on 16 vCPUs (AMD EPYC).", "Together these used 26 vCPU-hours."]}}